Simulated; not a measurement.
{"formula": "KH2PO4", "space_group": "P2_1/c", "property": "spin–orbit splittings at the band edges", "method": {"name": "r²SCAN with spin–orbit coupling", "program": "dft", "known_error": "In our tests on 11 semiconductors with no atom heavier than tellurium, r²SCAN's split-off energies were typically 5% under the measured ones (in Carrier and Wei, arXiv:cond-mat/0403409), while its gaps are usually too narrow, and its spin splittings have had only one test against measurement (Sakano et al., arXiv:1205.3005)."}, "notes": ["The bands, and so the gap, were made self-consistent with spin–orbit coupling, with no atom moved.", "The crystal has an inversion, which with time reversal keeps every level twofold, so no band's spins are split.", "Coordinates of k are in the reciprocal axes of the conventional cell.", "The remaining notes are on the crystal's structure and ground state.", "The gap in r²SCAN is typically 20 to 30% too narrow, by our tests."], "values": {"r²SCAN_gap_without_the_coupling_eV": 6.19, "r²SCAN_gap_with_the_coupling_eV": 6.19, "valence_top_at": "near k = (0.46, 0.29, −0.08)", "conduction_bottom_at": "Γ", "valence_spin_splitting_meV": 0, "valence_spin_splitting_coefficient_α_eV_Å": 0, "conduction_spin_splitting_meV": 0, "conduction_spin_splitting_coefficient_α_eV_Å": 0}, "measured": ["Measured on KH2PO4 (I-42d): band gap 6.95 eV (298 K).", "Measured on KH2PO4 (tetragonal paraelectric, I-42d): band gap 7.6 eV."], "structure": {"cell": {"a": 6.169, "b": 4.479, "c": 13.956, "beta": 92.02}, "sites": [["K", "4e", 0.2339, -0.0076, 0.3709], ["H", "2a", 0, 0, 0], ["H", "2b", 0.5, 0, 0], ["H", "4e", 0.2637, 0.4828, 0.188], ["P", "4e", 0.2603, 0.0224, 0.1256], ["O", "4e", 0.103, 0.1683, 0.0506], ["O", "4e", 0.154, 0.7179, 0.6839], ["O", "4e", 0.3434, 0.2181, 0.6938], ["O", "4e", 0.4611, 0.6032, 0.5764]], "relaxed_in": "r²SCAN", "starting_structure": "a calculated one from the Materials Project"}, "ground_state": {"method": "r²SCAN", "program": "dft", "energy_above_hull_meV_per_atom": 12, "magnetic_order": "none"}, "notes_on_the_results": {"notes": ["Without the coupling, neither edge is a threefold level that lies clear of the other bands, so no split-off energy is given.", "The remaining notes are on the crystal's structure and ground state.", "The crystal lies 12 meV per atom above another structure of this formula, a measured one (COD 1008175) in space group Fdd2."]}, "run_times": {"this_property": ["r²SCAN+SOC single point with band energies (32 atoms, 24 k-points, with a search for the band edges over many further k-points): 15 s on 16 vCPUs (AMD EPYC)."]}}